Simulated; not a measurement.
{"formula": "NiGeTeO6", "space_group": "P-31c", "property": "dielectric response", "method": {"name": "r²SCAN+U (U = 2.4 eV on Ni) finite displacements for the vibrations and the Born charges, by forces and Berry phases, and HSE06 perturbation theory for the electronic permittivity, at 0 K, in its magnetic order", "program": "dft", "known_error": "In our tests of this method on magnetic insulators in which HSE06 gave a value, most of them with a U, the electronic permittivity was typically 5% from the measured one (12 crystals, whose mean errors reached 10%), and the static one typically 7% (15, many measured at room temperature, whose mean errors reached 21%)."}, "notes": ["Perturbation theory here doesn't take r²SCAN with spin, so the electronic permittivity is HSE06's, on the same structure.", "The indices and the reflectance, at normal incidence, hold well below the gap and above the vibrations, and the polarisability is by Clausius and Mossotti's relation. A single permittivity is a mean over directions, and the single index and the reflectance follow from the mean electronic permittivity. The principal indices are listed lowest first, and the birefringence is their spread.", "Tensors have x along a and y in the plane of a and b, and a Born tensor is that of the atom at its site's listed position, with a row for each direction of the field.", "The listed frequencies are harmonic, at Γ and transverse, with each degenerate set given once. Stability away from Γ wasn't calculated.", "The values leave out spin–orbit coupling.", "The remaining notes are on the crystal's structure and ground state.", "In our tests on oxides of divalent Mn or Ni, the gap in r²SCAN with a U was mostly too narrow, by up to 1.8 eV.", "r²SCAN+U can choose the wrong magnetic order, or give one to a crystal that really has none."], "values": {"static_permittivity": 9.55, "electronic_permittivity": 3.84, "ionic_permittivity": 5.7, "refractive_index": 1.96, "principal_refractive_indices": [1.864, 2.007, 2.007], "birefringence": 0.144, "reflectance_below_the_gap": 0.105, "electronic_polarisability_Å3_per_formula_unit": 11.1, "static_permittivity_tensor": [[10.1, 0, 0], [0, 10.1, 0], [0, 0, 8.35]], "electronic_permittivity_tensor": [[4.03, 0, 0], [0, 4.03, 0], [0, 0, 3.47]], "born_charges_e": [{"site": "Ni", "mean": 2.44, "tensor": [[2.33, -0.15, 0], [0.15, 2.33, 0], [0, 0, 2.68]]}, {"site": "Ge", "mean": 3.87, "tensor": [[4.44, 0, 0], [0, 4.44, 0], [0, 0, 2.75]]}, {"site": "Te", "mean": 4.94, "tensor": [[5.44, 0, 0], [0, 5.44, 0], [0, 0, 3.95]]}, {"site": "O", "mean": -1.88, "tensor": [[-2.19, -0.24, 0.23], [-0.19, -1.88, -0.41], [0.33, -0.46, -1.56]]}], "infrared_active_frequencies_cm-1": [167, 174, 189, 201, 262, 317, 350, 364, 494, 549, 554, 626, 650, 713], "permittivity_that_each_adds": [0.0, 0.01, 1.03, 0.37, 0.01, 0.0, 1.93, 0.06, 0.37, 1.27, 0.44, 0.0, 0.16, 0.05], "other_optical_frequencies_cm-1": [89, 143, 161, 217, 309, 356, 367, 378, 397, 431, 489, 567, 582, 610, 654, 661, 702, 703, 707, 744], "highest_polar_longitudinal_frequency_cm-1": 757}, "structure": {"cell": {"a": 4.97, "c": 8.908}, "sites": [["Ni", "2b", 0, 0, 0], ["Ge", "2c", "1/3", "2/3", 0.25], ["Te", "2d", "2/3", "1/3", 0.25], ["O", "12i", 0.005, 0.3579, 0.1335]], "relaxed_in": "r²SCAN+U (U = 2.4 eV on Ni)", "starting_structure": "a calculated one from the Alexandria database"}, "ground_state": {"method": "r²SCAN+U", "program": "dft", "energy_above_hull_meV_per_atom": 18, "magnetic_order": "antiferromagnetic"}, "notes_on_the_results": {"notes": ["Of the 5.70 that the ions add to the mean permittivity, 1.93 comes from the vibration at 350 cm⁻¹ (kinetic energy 74% O and 25% Ge), 1.27 from that at 549 cm⁻¹ (89% O) and 1.03 from that at 189 cm⁻¹ (79% Ni and 16% O). The polar vibrations' mean frequency, weighted by what each adds and taken over inverse squares, is 303 cm⁻¹.", "The lowest optical vibration's kinetic energy is 45% Te, 28% O and 27% Ge, and the highest one's 79% O and 14% Te.", "The structure's symmetry forbids piezoelectricity.", "For comparison, the crystal was relaxed again and calculated wholly in PBEsol, with a U of 6.2 eV on Ni. Its volume there is 0.6% larger. Its gap on the k-mesh is then 2.14 eV. That gives a mean electronic permittivity of 4.38 and a static one of 10.5, with the lowest vibration at 86 cm⁻¹. That relaxation, and any run in PBEsol with phonons or Berry phases, count in this record's times, but not in its values."]}, "run_times": {"this_property": ["r²SCAN+U finite-difference Γ-point phonons with their ground state (18 atoms, 75 k-points, spin-polarised): 2.2 min on 16 vCPUs (AMD EPYC).", "r²SCAN+U single point with Berry-phase polarisation (18 atoms, 75 k-points, spin-polarised): 17 s on 4 vCPUs (AMD EPYC).", "r²SCAN+U single point with Berry-phase polarisation, 9 runs (18 atoms, 75 k-points, spin-polarised): 12 to 23 s each on 16 vCPUs (AMD EPYC), summing to 2.9 min.", "HSE06 single point (18 atoms, 18 k-points, spin-polarised): 25 s on 16 vCPUs (AMD EPYC).", "HSE06 DFPT permittivity and Born charges with their ground state (18 atoms, 18 k-points, further k-points of its own for the field's response, spin-polarised): 3.8 min on 16 vCPUs (AMD EPYC).", "PBEsol+U single point (18 atoms, 75 k-points, spin-polarised): 11 s on 4 vCPUs (AMD EPYC).", "PBEsol+U single point (18 atoms, 320 k-points, spin-polarised): 10 s on 16 vCPUs (AMD EPYC).", "PBEsol+U relaxation (18 atoms, 75 k-points, spin-polarised, 6 steps): 9 s on 16 vCPUs (AMD EPYC).", "PBEsol+U single point with band energies, 2 runs (18 atoms, 320 k-points, spin-polarised): 14 s (bands at 10 k-points) and 16 s (bands at 71 k-points) on 16 vCPUs (AMD EPYC).", "PBEsol+U DFPT Γ-point phonons, permittivity and Born charges with their ground state (18 atoms, 75 k-points, further k-points of its own for the field's response, spin-polarised): 1.7 min on 16 vCPUs (AMD EPYC).", "Together these used 3.2 vCPU-hours."]}}